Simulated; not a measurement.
{"formula": "Nb2C", "space_group": "Pbcn", "property": "Bader charges", "method": {"name": "r²SCAN, with Bader's analysis of the density", "program": "our DFT code", "known_error": "In our tests on over 100 crystals, our DFT code's and VASP's mean charges of an element differed by 0.01 e in the median, and by about 0.3 e at most, in perchlorates, where our DFT code's match a calculation with all the electrons."}, "notes": ["A Bader charge is not an oxidation state: in a salt it's usually smaller, and in an alloy it also counts how the atoms share the space.", "Our own script averages the atoms' charges, and gives any maximum of the density on a bond between two like atoms of a non-metal or metalloid to those atoms.", "Electrons between the atoms, as in an electride, count as an atom's unless the density has a maximum there."], "caution": "The crystal's structure or ground state is in some doubt; see the notes after the results.", "structure": {"cell": {"a": 4.961, "b": 6.255, "c": 5.429}, "sites": [["Nb", "8d", 0.2466, 0.1211, 0.0772], ["C", "4c", 0, 0.3778, 0.25]], "relaxed_in": "r²SCAN", "starting_structure": "a calculated one from the Alexandria database"}, "values": {"mean_charges_e": {"Nb": 0.99, "C": -1.98}, "mean_basin_volumes_Å3": {"Nb": 15.2, "C": 11.6}}, "ground_state": {"method": "r²SCAN", "program": "our DFT code", "energy_above_hull_meV_per_atom": 17, "magnetic_order": "none"}, "notes_on_the_results": {"notes": ["The remaining notes are on the crystal's structure and ground state.", "The crystal lies 17 meV per atom above another structure of this formula, one from the Materials Project in space group Pnma."]}, "run_times": {"this_property": ["Our DFT code, r²SCAN single point with Bader charges (12 atoms, 500 k-points): 40 s on 4 vCPUs (AMD EPYC)."]}}